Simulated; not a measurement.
{"formula": "Al(HPO4)(H2PO4)·H2O", "space_group": "P2_1/c", "property": "relaxed structure and formation energy", "method": {"name": "r²SCAN+rVV10", "program": "dft", "known_error": "On layered crystals in our tests, it missed measured formation enthalpies by 0.08 eV per atom and volumes by 1.9% on average. Its competing phases and elements may have used any of our builds. Put on one zero, their energies agreed within 0.13 meV per atom in nine of ten, but about one magnetic run in fifty ended in another state."}, "notes": ["The hull is built from a list of measured and predicted phases of these elements, in the same method. Most of those were relaxed by a learned potential and then loosely by DFT, which in a few left the potential's cell as it was.", "The formation energy leaves out zero-point energy, which matters with so much hydrogen.", "A label such as H1 counts that element's sites, in the structure's order.", "The formation energy is relative to fcc Al, H₂ molecules, black P (measured enthalpies usually start from red P or else from white P, which lies higher) and O₂ molecules.", "Our list of phases has no other structure of this formula, so none was compared.", "The gap in r²SCAN+rVV10 is typically 20 to 30% too narrow, by our tests."], "values": {"formation_energy_eV_per_atom": -2.006, "energy_above_hull_meV_per_atom": 0, "cohesive_energy_eV_per_atom": 4.84, "band_gap_eV": 6.41, "gap_is_direct": false, "least_direct_gap_eV": 6.44, "density_g_per_cm3": 2.58, "volume_Å3_per_atom": 9.01, "magnetic_order": "none", "dimensions_of_bonding": 2, "is_polar": false, "nearest_neighbours_Å": {"H–O": 0.98, "P–O": 1.5, "Al–O": 1.84}, "neighbours": {"Al": "6 O at 1.84 to 1.92 Å [AlO₆ octahedron, angles 86 to 95°]", "H1, H2, H3 and H5": "1 O at 0.98 to 0.99 Å, facing 1 O at 1.77 to 1.90 Å (O–H···O 147 to 165°)", "H4": "1 O at 1.00 Å, facing 1 O at 1.60 Å (O–H···O 174°)", "P1 and P2": "4 O at 1.50 to 1.60 Å", "O1, O2, O3, O5 and O8": "1 P at 1.50 to 1.53 Å and 1 Al at 1.84 to 1.92 Å (P–O–Al 132 to 167°)", "O4": "2 H at 0.98 Å (105° apart) and 1 Al at 1.91 Å", "O6, O7 and O9": "1 H at 0.98 to 1.00 Å and 1 P at 1.57 to 1.60 Å"}, "lowest_mixture_of_other_formulas": [{"formula": "Al(H2PO4)3", "space_group": "R3c", "share_of_atoms": 0.647, "formation_energy_eV_per_atom": -1.999, "structure_is_by_analogy": true}, {"formula": "AlPO4·2H2O", "space_group": "Pbca", "share_of_atoms": 0.353, "formation_energy_eV_per_atom": -2.01}], "energy_above_that_mixture_meV_per_atom": -3}, "structure": {"cell": {"a": 7.753, "b": 9.117, "c": 9.281, "beta": 111.02}, "sites": [["Al", "4e", 0.1299, 0.2167, 0.435], ["H", "4e", 0.1187, 0.0902, 0.1365], ["H", "4e", 0.2326, 0.6144, 0.2389], ["H", "4e", 0.2585, 0.0371, 0.0632], ["H", "4e", 0.373, 0.7023, 0.5787], ["H", "4e", 0.442, 0.6445, 0.9283], ["P", "4e", 0.1331, 0.6193, 0.8667], ["P", "4e", 0.3785, 0.1023, 0.7668], ["O", "4e", 0.0306, 0.6518, 0.9732], ["O", "4e", 0.0818, 0.7184, 0.7265], ["O", "4e", 0.117, 0.0422, 0.3203], ["O", "4e", 0.1537, 0.103, 0.0454], ["O", "4e", 0.2844, 0.2016, 0.8439], ["O", "4e", 0.3498, 0.5641, 0.2932], ["O", "4e", 0.3425, 0.6564, 0.9702], ["O", "4e", 0.3395, 0.1378, 0.5982], ["O", "4e", 0.4065, 0.6134, 0.6463]], "relaxed_in": "r²SCAN+rVV10", "before_relaxation": {"source": "a calculated one from the Materials Project", "space_group": "P2_1/c", "cell": {"a": 7.966, "b": 9.366, "c": 9.33, "beta": 110.46}, "sites": [["Al", "4e", 0.1324, 0.2121, 0.4329], ["H", "4e", 0.1327, 0.0883, 0.1372], ["H", "4e", 0.2235, 0.5986, 0.2241], ["H", "4e", 0.2519, 0.04, 0.0435], ["H", "4e", 0.3775, 0.6991, 0.5797], ["H", "4e", 0.4259, 0.6428, 0.9233], ["P", "4e", 0.1269, 0.6213, 0.8669], ["P", "4e", 0.3742, 0.109, 0.7665], ["O", "4e", 0.0291, 0.6455, 0.9783], ["O", "4e", 0.0686, 0.7217, 0.7302], ["O", "4e", 0.1213, 0.0369, 0.3187], ["O", "4e", 0.1542, 0.1054, 0.0399], ["O", "4e", 0.2895, 0.2142, 0.843], ["O", "4e", 0.3305, 0.5509, 0.2956], ["O", "4e", 0.3316, 0.6625, 0.9676], ["O", "4e", 0.3371, 0.139, 0.5976], ["O", "4e", 0.415, 0.6113, 0.6467]]}}, "notes_on_the_results": {"notes": ["DFT reaches this structure both by itself and after a learned potential has taken the relaxation's first steps. No distortion of lower symmetry was looked for, except any that an order of spins or orbitals brings, so the crystal may be unstable against one.", "Through its 6 O, Al shares corners with 5 P. Through its 4 O, P1 shares corners with 3 Al. Through its 4 O, P2 shares corners with 2 Al.", "The strongest bonds, judged by their lengths, form layers, and the shortest contact between those is H–O at 1.60 Å. Between atoms other than H it is O–O at 2.60 Å.", "The relaxed crystal is itself among the listed phases, one from the Materials Project, and the Materials Project or the COD lists a sample in its space group.", "No moments survive from a start with parallel spins.", "The band gap is indirect, from a point near k = (0, 0.25, 0) to Γ. At their nearest, the two edges' k-points lie 0.17 Å⁻¹ apart. The least direct gap lies at Γ. Here k is in the reciprocal axes of the conventional cell."]}, "run_times": {"relaxation_and_ground_state": ["The learned potential PET-MAD, first guess at the structure, which DFT may not use (68 atoms): 21 s on 4 vCPUs (AMD EPYC).", "r²SCAN+rVV10 single point, 2 runs (68 atoms, 16 k-points, spin-polarised): 17 s each on 16 vCPUs (AMD EPYC).", "r²SCAN+rVV10 relaxation, 4 runs (68 atoms): from 15 s (12 k-points, 6 steps) to 36 s (16 k-points, 9 steps) on 16 vCPUs (AMD EPYC), summing to 89 s.", "r²SCAN+rVV10 single point with band energies, 2 runs (68 atoms, 20 k-points): 17 s (bands at 15 k-points) and 30 s (bands at 54 k-points) on 16 vCPUs (AMD EPYC).", "Together these used 47 vCPU-minutes."]}}